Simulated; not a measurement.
{"formula": "Ca4Mg[B4O6(OH)6](CO3)2", "space_group": "C2/m", "property": "orbital make-up of the electronic states", "method": {"name": "r²SCAN+rVV10, with Löwdin's projections of the states", "program": "our DFT code", "known_error": "In our tests on 61 crystals, our DFT code and VASP agreed within 0.05 eV on a centre and 1 point on a share nine times in ten, but another choice of orbitals often changes a share by 10 to 60% of itself, and typically moves a centre by 0.1 eV, or by 0.3 for an early metal's d and 0.7 for a metal's p."}, "notes": ["Our DFT code projects the states on free atoms' orbitals, made orthogonal by Löwdin's method, and our own script averages over energy, so counts and shares are approximate.", "A shell's centre is the mean energy of the middle 80% of its filled states, over all its element's atoms, and its marks are the means around their 10% and 90% points. Its count includes its share of the bonds, so a formally empty shell has one too.", "What a shell has below the lowest energy that is counted, as in the 2s bands of N, O and F, is left out, so its count can be short.", "Energies are from the valence-band top, and states are counted down to −12 eV. A shell may have gaps between its marks, so its centre is a mean and needn't be a level. Weight in a distant band can pull a mark far out, and the centre too.", "The shares of the highest filled and the lowest empty state are means over any states that are degenerate with them. Those within 0.3 eV can differ, since a flatter band nearby can outweigh that state.", "The rest of the states lies in shells that aren't named, such as most elements' outer s, or in no orbital, as between the atoms. At the lowest empty state it is so large that the named shells are a poor description. Most metals' empty p shells aren't projected on, so their neighbours' counts and shares take in part of that weight.", "The empty d shell of Ca is projected on for the shares, and not for the counts.", "The d shell of Ca is wide enough to take in part of the neighbours' states, so its weight in the filled states can be too high.", "The remaining notes are on the crystal's structure and ground state.", "The gap in r²SCAN+rVV10 is typically 20 to 30% too narrow, by our tests."], "values": {"filled_shells": {"H 1s": {"electrons_per_atom": 0.4, "centre_eV": -6.43, "lower_mark_eV": -8.3, "upper_mark_eV": -3.6}, "B 2p": {"electrons_per_atom": 1.0, "centre_eV": -5.32, "lower_mark_eV": -7.7, "upper_mark_eV": -2.8}, "C 2p": {"electrons_per_atom": 1.3, "centre_eV": -5.69, "lower_mark_eV": -6.2, "upper_mark_eV": -5.0}, "O 2p": {"electrons_per_atom": 5.0, "centre_eV": -2.94, "lower_mark_eV": -6.8, "upper_mark_eV": -0.5}}, "shares_within_0.3_eV_of_the_valence_band_top_percent": {"O 2p": 96, "Ca 3d": 3, "the rest": 1}, "shares_within_0.3_eV_of_the_conduction_band_bottom_percent": {"H 1s": 38, "O 2p": 22, "C 2p": 7, "Ca 3d": 4, "B 2p": 1, "the rest": 28}, "shares_of_the_highest_filled_state_percent": {"O 2p": 98, "Ca 3d": 1, "the rest": 1}, "shares_of_the_lowest_empty_state_percent": {"H 1s": 36, "O 2p": 16, "Ca 3d": 2, "C 2p": 1, "B 2p": 1, "the rest": 44}}, "structure": {"cell": {"a": 17.286, "b": 8.53, "c": 4.447, "beta": 101.37}, "sites": [["Ca", "8j", 0.1569, 0.2332, 0.1442], ["Mg", "2a", 0, 0, 0], ["H", "4i", 0.2181, 0, 0.6795], ["H", "8j", 0.0073, 0.3968, 0.2105], ["B", "4h", 0, 0.2288, 0.5], ["B", "4i", 0.099, 0, 0.6141], ["C", "4i", 0.3101, 0, 0.2546], ["O", "4i", 0.1025, 0, 0.303], ["O", "4i", 0.1803, 0, 0.8139], ["O", "4i", 0.3532, 0, 0.0503], ["O", "8j", 0.0455, 0.3271, 0.3255], ["O", "8j", 0.0569, 0.138, 0.7189], ["O", "8j", 0.2128, 0.3679, 0.6491]], "relaxed_in": "r²SCAN+rVV10", "starting_structure": "a measured one from the Crystallography Open Database"}, "ground_state": {"method": "r²SCAN+rVV10", "program": "our DFT code", "energy_above_hull_meV_per_atom": 32, "magnetic_order": "none"}, "run_times": {"this_property": ["Our DFT code, r²SCAN+rVV10 single point with density of states, 2 runs (35 atoms, 96 k-points, 832-point k-mesh for the density of states): 69 to 82 s each on 16 vCPUs (AMD EPYC).", "Of these, the runs added for the analysis of the shells (methods run: r²SCAN+rVV10) used 18 vCPU-minutes.", "Of these, the runs added for the analysis of the band edges (methods run: r²SCAN+rVV10) used 22 vCPU-minutes.", "A calculation may also rest on runs that weren't added for it."]}}